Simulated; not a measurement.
{"formula": "RbBr·H2O", "space_group": "Pmma", "property": "effective masses", "method": {"name": "r²SCAN+rVV10 without spin–orbit coupling or phonons, as the bare bands' conductivity masses, averaged over each edge's carriers at 300 K", "program": "The DFT code and BoltzTraP2 26.3.1", "known_error": "We have no test on bands as narrow as its holes', whose masses depend strongly on the functional, and whose real carriers often hop as small polarons, while in our tests the electrons' masses of 12 semiconductors were 8% off HSE06's."}, "notes": ["The layers lie in the ab plane.", "A carrier's mass is the harmonic mean over directions.", "The distance to the next band is the least at one k-point, among the states within 0.1 eV of the edge.", "A density-of-states mass gives the effective density of states at 300 K, and can lie under the conductivity mass where a band isn't parabolic.", "The remaining notes are on the crystal's structure and ground state.", "The gap in r²SCAN+rVV10 is typically 20 to 30% too narrow, by our tests."], "values": {"electron_mass_mₑ": 0.45, "electron_masses_by_direction_mₑ": {"along c": 0.44, "along a": 0.45, "along b": 0.47}, "electron_mass_within_layers_mₑ": 0.46, "electron_density_of_states_mass_mₑ": 0.45, "effective_density_of_conduction_states_at_300_K_per_cm3": 7.5e+18, "conduction_bottom_at": "Γ", "distance_to_the_next_conduction_band_eV": 1.68, "hole_mass_mₑ": 4.3, "hole_masses_by_direction_mₑ": {"along a": 2.7, "along b": 4.5, "along c": 9.4}, "hole_mass_within_layers_mₑ": 3.4, "hole_density_of_states_mass_mₑ": 3.9, "effective_density_of_valence_states_at_300_K_per_cm3": 1.9e+20, "valence_top_at": "Γ", "distance_to_the_next_valence_band_eV": 0.05}, "structure": {"cell": {"a": 8.595, "b": 4.774, "c": 5.466}, "sites": [["Rb", "2a", 0, 0, 0], ["O", "2e", 0.25, 0, 0.354], ["H", "4k", 0.25, 0.1609, 0.464], ["Br", "2f", 0.25, 0.5, 0.7754]], "relaxed_in": "r²SCAN+rVV10", "starting_structure": "a calculated one, made by putting other elements into a structure from the Materials Project or the Crystallography Open Database and relaxing it with the learned potential PET-OMat"}, "ground_state": {"method": "r²SCAN+rVV10", "program": "dft", "energy_above_hull_meV_per_atom": 35, "magnetic_order": "none"}, "run_times": {"this_property": ["r²SCAN+rVV10 single point with band energies, 2 runs (10 atoms, 48 k-points): 11 s (bands at 25 k-points) and 17 s (bands at 54 k-points) on 4 vCPUs (Intel Xeon).", "r²SCAN+rVV10 single point with band energies, 4 runs (10 atoms, 48 k-points): from 6 s (bands at 204 k-points) to 14 s (bands at 320 k-points) on 16 vCPUs, summing to 43 s.", "BoltzTraP2, band interpolation and Boltzmann transport (10 atoms, 7 bands, 451 irreducible k-points): 16 s on 4 vCPUs (AMD EPYC).", "Together these used 14 vCPU-minutes."]}}